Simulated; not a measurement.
{"formula": "Rb3KW2S8", "space_group": "P-3m1", "property": "Bader charges", "method": {"name": "r²SCAN+rVV10, with Bader's analysis of the density", "program": "our DFT code", "known_error": "In our tests on over 100 crystals, our DFT code's and VASP's mean charges of an element differed by 0.01 e in the median, and by about 0.3 e at most, in perchlorates, where our DFT code's match a calculation with all the electrons."}, "notes": ["Sites are numbered by element in the order of the structure's list, and are given only where an element's atoms differ by 0.05 e or more.", "A Bader charge is not an oxidation state: in a salt it's usually smaller, and in an alloy it also counts how the atoms share the space.", "Our own script averages the atoms' charges, and gives any maximum of the density on a bond between two like atoms of a non-metal or metalloid to those atoms.", "The values leave out spin–orbit coupling.", "The remaining notes are on the crystal's structure and ground state.", "The gap in r²SCAN+rVV10 is typically 20 to 30% too narrow, by our tests."], "structure": {"cell": {"a": 7.316, "c": 9.564}, "sites": [["Rb", "1a", 0, 0, 0], ["Rb", "2d", "1/3", "2/3", 0.3614], ["K", "1b", 0, 0, 0.5], ["W", "2d", "1/3", "2/3", 0.7944], ["S", "2d", "1/3", "2/3", 0.0204], ["S", "6i", 0.171, 0.829, 0.7139]], "relaxed_in": "r²SCAN+rVV10", "starting_structure": "a calculated one from the Alexandria database"}, "values": {"mean_charges_e": {"Rb": 0.87, "K": 0.8, "W": 1.86, "S": -0.89}, "charges_of_unlike_sites_e": {"S1": -0.78, "S2": -0.93}, "mean_basin_volumes_Å3": {"Rb": 30.8, "K": 19.1, "W": 15.2, "S": 37.6}}, "ground_state": {"method": "r²SCAN+rVV10", "program": "our DFT code", "energy_above_hull_meV_per_atom": 66, "magnetic_order": "none"}, "run_times": {"this_property": ["Our DFT code, r²SCAN+rVV10 single point with Bader charges (14 atoms, 100 k-points): 35 s on 4 vCPUs (Intel Xeon)."]}}